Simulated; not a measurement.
{"formula": "SrMg2Bi2", "space_group": "P-3m1", "property": "lattice thermal conductivity", "of": {"temperature_K": 600}, "method": {"name": "the phonons' Boltzmann equation with three-phonon, four-phonon and isotope scattering, and wave-like tunnelling between branches, on forces from r²SCAN+rVV10", "program": "The DFT code, phono3py 4.13 and FourPhonon 1.3, with our own scripts for the force constants", "known_error": "In our test of r²SCAN near 300 K on 44 crystals that are bonded in three dimensions, it lay typically 13% above single crystals' measured values and 50% above polycrystals', and one in ten was off by a factor of 2."}, "notes": ["The crystal is taken as perfectly ordered, and any mixing of its elements on one kind of site, as in a solid solution, would usually lower the conductivity, and greatly if their masses differ widely.", "The conductivity is a mean over directions, for the perfect lattice as it is at 0 K, whether or not that survives to this temperature.", "The force constants were fitted to the forces in 114 randomly displaced supercells, with Born charges found by perturbation theory with r²SCAN.", "The strongest bonds set the cubic forces' share, which says little of a loosely held atom.", "The carriers' medians are weighted by the heat that each mode carries, and that of the free path needn't be the product of the other two. These medians follow whichever modes still carry the heat, so more scattering can raise them.", "Branches are counted from the lowest at each wavevector.", "The phonons' mesh has 2,601 wavevectors, and a listed mode's share of the heat is that of all its equivalent wavevectors together. The modes nearest Γ also stand for the longer waves that the mesh misses, so their shares, and those of the lowest frequencies, depend on the mesh. The four-phonon rates are sampled at random, so the lifetime and share of a mode that is scattered mostly that way can be far off.", "Tunnelling between branches is in the conductivity, and is left out of the shares of the heat and of the medians.", "The grains' walls are taken to scatter every phonon. The values by axis within one grain have the bulk crystal's tunnelling.", "Wavevectors q are in the reciprocal axes of the conventional cell.", "The vibrations are calculated without spin–orbit coupling, which can shift them with such heavy atoms.", "The remaining notes are on the crystal's structure and ground state.", "The ground state's two gaps alone don't show whether spin–orbit coupling has inverted the bands.", "Without spin–orbit coupling, the gap in r²SCAN+rVV10 of a compound of Pb, Bi or Po can be far wider than the real one, as it is in PbTe and Bi₂Te₃.", "With spin–orbit coupling a gap in r²SCAN+rVV10 is usually too narrow, unless the bands are inverted, so it needn't be nearer the real one than the gap without."], "caution": "Some of these results are doubtful; see the notes after them.", "values": {"conductivity_W_per_m_K": 2.6, "conductivity_by_axis_W_per_m_K": {"a": 2.6, "b": 2.6, "c": 2.5}, "isotopically_pure_conductivity_W_per_m_K": 2.6, "conductivity_in_100_nm_grains_W_per_m_K": 1.9, "conductivity_by_axis_within_one_100_nm_grain_W_per_m_K": {"a": 2.0, "b": 2.0, "c": 1.8}, "frequency_below_which_heat_is_carried_in_100_nm_grains_cm-1": {"50%": 48, "90%": 78}, "percent_of_heat_by_the_lowest_three_branches_in_100_nm_grains": 72, "lattice_thermal_diffusivity_mm2_per_s": 2.0, "isochoric_heat_capacity_MJ_per_m3_K": 1.3, "heat_carriers": {"median_free_path_nm": 21, "median_speed_km_per_s": 1.6, "median_lifetime_ps": 13, "percent_of_heat_capacity_that_carries_half_the_heat": 3.2}, "frequency_below_which_heat_is_carried_cm-1": {"50%": 43, "90%": 74}, "percent_of_heat_by_frequency_cm-1": {"0 to 20": 16, "20 to 30": 12, "30 to 40": 16, "40 to 50": 20, "50 to 60": 15, "60 to 70": 9, "70 to 80": 6, "80 to 90": 3, "over 90": 4}, "percent_of_heat_by_branch": {"1": 27, "2": 25, "3": 26, "4": 8, "5": 8, "6": 3, "7 to 15": 4}, "modes_that_carry_the_most_heat": [{"branch": 3, "at": "q = (1/17, 0, 0)", "equivalent_wavevectors": 6, "frequency_cm-1": 17, "speed_km_per_s": 3.6, "lifetime_ps": 47, "percent_of_heat": 2.6}, {"branch": 3, "at": "q = (0, 0, 1/9)", "equivalent_wavevectors": 2, "frequency_cm-1": 16, "speed_km_per_s": 3.3, "lifetime_ps": 150, "percent_of_heat": 2.5}, {"branch": 2, "at": "q = (1/17, 0, 1/9)", "equivalent_wavevectors": 6, "frequency_cm-1": 13, "speed_km_per_s": 2.0, "lifetime_ps": 130, "percent_of_heat": 1.9}, {"branch": 1, "at": "q = (0, 1/17, 1/9)", "equivalent_wavevectors": 6, "frequency_cm-1": 14, "speed_km_per_s": 2.0, "lifetime_ps": 91, "percent_of_heat": 1.5}, {"branch": 3, "at": "q = (0, 1/17, 1/9)", "equivalent_wavevectors": 6, "frequency_cm-1": 22, "speed_km_per_s": 3.2, "lifetime_ps": 29, "percent_of_heat": 1.2}, {"branch": 1, "at": "q = (1/17, 0, 1/9)", "equivalent_wavevectors": 6, "frequency_cm-1": 12, "speed_km_per_s": 1.8, "lifetime_ps": 91, "percent_of_heat": 1.1}, {"branch": 3, "at": "q = (1/17, 1/17, 1/9)", "equivalent_wavevectors": 12, "frequency_cm-1": 33, "speed_km_per_s": 3.3, "lifetime_ps": 15, "percent_of_heat": 1.0}, {"branch": 3, "at": "q = (1/17, 1/17, 0)", "equivalent_wavevectors": 6, "frequency_cm-1": 28, "speed_km_per_s": 3.3, "lifetime_ps": 28, "percent_of_heat": 1.0}], "heat_capacity_weighted_anharmonic_linewidth_percent_of_frequency": 2.4, "that_linewidth_without_four_phonon_scattering_percent": 1.3, "cubic_forces_at_classical_thermal_displacements_percent_of_harmonic": 29, "four_phonon_percent_of_heat_carrying_phonons_scattering": 19, "tunnelling_percent_of_conductivity": 3}, "structure": {"cell": {"a": 4.798, "c": 7.936}, "sites": [["Sr", "1a", 0, 0, 0], ["Mg", "2d", "1/3", "2/3", 0.3742], ["Bi", "2d", "1/3", "2/3", 0.7467]], "relaxed_in": "r²SCAN+rVV10", "starting_structure": "a calculated one from the Materials Project"}, "ground_state": {"method": "r²SCAN+rVV10", "program": "dft", "energy_above_hull_meV_per_atom": 0, "magnetic_order": "none"}, "notes_on_the_results": {"notes": ["The conductivity would be 29% higher without four-phonon scattering, and unchanged in the relaxation-time approximation.", "Our own correction for the longest sound waves, which phono3py's mesh samples poorly, gives 6% of the conductivity.", "Tunnelling isn't calculated again for the mean values without four-phonon scattering, with one isotope of each element and in grains, but is held at 0.07 W/(m K).", "By the fitted force constants, the lowest optical mode at Γ is 57 cm⁻¹, moving the atoms mostly perpendicular to c, with 94% of its kinetic energy on Bi; and the lowest mode of the waves that double the cell, at A, is 38 cm⁻¹, moving the atoms mostly perpendicular to c, with 75% of its kinetic energy on Bi and 21% on Sr. Under 40 cm⁻¹ the fit can be off by tens of cm⁻¹, and can hide a weak instability.", "A separate calculation of its harmonic spectrum, by frozen waves, found no imaginary mode at its own wavevectors."]}, "run_times": {"this_property": ["Drawing of randomly displaced supercells: 1 s on 4 vCPUs (Intel Xeon).", "r²SCAN+rVV10 single point, 56 runs: from 7 s (30 atoms, 2×2×2 k-mesh) to 31 s (30 atoms, 18 k-points) on 16 vCPUs (AMD EPYC), summing to 11 min.", "r²SCAN+rVV10 single point, 62 runs: from 10 s (20 atoms, 2×2×2 k-mesh) to 31 s (25 atoms, 2×2×2 k-mesh) on 4 vCPUs (AMD EPYC), summing to 20 min.", "r²SCAN DFPT permittivity and Born charges with their ground state (5 atoms, 196 k-points, 847-point k-mesh for the density and further k-points of its own for the field's response): 39 s on 16 vCPUs (AMD EPYC).", "phono3py and FourPhonon, phonon Boltzmann transport with three-phonon scattering and randomly sampled four-phonon processes, after a fit of force constants to given forces (5 atoms, 2,601 three-phonon q-points): 3.0 min on 16 vCPUs (AMD EPYC).", "Together these used 5.3 vCPU-hours."]}}